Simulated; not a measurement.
{"formula": "Na2PtO2", "space_group": "Immm", "property": "electric field gradients and quadrupole couplings", "method": {"name": "r²SCAN", "program": "dft", "known_error": "In our tests on 74 crystals, 83 quadrupole couplings of various elements lay typically 10% from the measured ones, and within 25% four times in five, though small ones can be far off."}, "notes": ["The gradients are for atoms at rest. Vzz is the tensor's principal value of largest size. A coupling is the size of eQVzz/h, for the isotope's tabulated quadrupole moment Q (Stone, IAEA, INDC(NDS)-0833, 2021).", "Spin–orbit coupling is left out, which can move the gradients at and beside Pt. In our tests it moved some heavy elements' by next to nothing, and Bi's in Bi₂Se₃ by over half.", "The remaining notes are on the crystal's structure and ground state.", "In our tests on compounds of Rh, Ir, Pd, Pt or Au with oxygen or a halogen, the gap in r²SCAN was typically 30 to 50% narrower than HSE06's, which may itself be too wide."], "values": {"sites": {"Na": {"Vzz_1e21_V_per_m2": -1.92, "asymmetry": 0.14, "Vzz_axis": "along b (towards a neighbouring O)", "isotope": "23Na", "quadrupole_coupling_size_MHz": 4.82, "highest_NQR_line_MHz": 2.42}, "Pt": {"Vzz_1e21_V_per_m2": null}, "O": {"Vzz_1e21_V_per_m2": -10.4, "asymmetry": 0.59, "isotope": "17O", "quadrupole_coupling_size_MHz": 6.44, "highest_NQR_line_MHz": 1.82}}}, "structure": {"cell": {"a": 3.138, "b": 4.571, "c": 9.428}, "sites": [["Na", "4i", 0, 0, 0.3237], ["Pt", "2a", 0, 0, 0], ["O", "4j", 0.5, 0, 0.1401]], "relaxed_in": "r²SCAN", "starting_structure": "a measured one from the Crystallography Open Database"}, "ground_state": {"method": "r²SCAN", "program": "dft", "energy_above_hull_meV_per_atom": 0, "magnetic_order": "none"}, "notes_on_the_results": {"notes": ["In 10²¹ V/m², Vzz comes out as −7.49 (asymmetry 0.50) at Pt. That isn't given as a value, since it's what is left of large parts that cancel, on which our codes have disagreed."]}, "run_times": {"this_property": ["r²SCAN single point with electric field gradients (5 atoms, 540 k-points): 6 s on 4 vCPUs (AMD EPYC)."]}}